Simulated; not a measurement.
{"formula": "Ba2HfP2N6", "space_group": "R-3m", "property": "electric field gradients and quadrupole couplings", "method": {"name": "r²SCAN", "program": "dft", "known_error": "In our tests on 74 crystals, 83 quadrupole couplings of various elements lay typically 10% from the measured ones, and within 25% four times in five, though small ones can be far off."}, "notes": ["The gradients are for atoms at rest. Vzz is the tensor's principal value of largest size. A coupling is the size of eQVzz/h, for the isotope's tabulated quadrupole moment Q (Stone, IAEA, INDC(NDS)-0833, 2021).", "Spin–orbit coupling is left out, which can move the gradients at and beside Hf. In our tests it moved some heavy elements' by next to nothing, and Bi's in Bi₂Se₃ by over half.", "The remaining notes are on the crystal's structure and ground state.", "The gap in r²SCAN is typically 20 to 30% too narrow, by our tests."], "values": {"sites": {"Ba": {"Vzz_1e21_V_per_m2": 12.6, "asymmetry": 0.0, "isotope": "137Ba", "quadrupole_coupling_size_MHz": 71.8, "highest_NQR_line_MHz": 35.9}, "Hf": {"Vzz_1e21_V_per_m2": -3.03, "asymmetry": 0.0, "isotope": "177Hf", "quadrupole_coupling_size_MHz": 247, "highest_NQR_line_MHz": 52.9}, "P": {"Vzz_1e21_V_per_m2": 10.0, "asymmetry": 0.0}, "N": {"Vzz_1e21_V_per_m2": -4.04, "asymmetry": 0.25, "Vzz_axis": "at right angles to c", "isotope": "14N", "quadrupole_coupling_size_MHz": 2.0, "highest_NQR_line_MHz": 1.62}}}, "structure": {"cell": {"a": 5.705, "c": 17.565}, "sites": [["Ba", "6c", 0, 0, 0.2169], ["Hf", "3a", 0, 0, 0], ["P", "6c", 0, 0, 0.4084], ["N", "18h", 0.1589, 0.8411, 0.5909]], "relaxed_in": "r²SCAN", "starting_structure": "a calculated one from the Alexandria database"}, "ground_state": {"method": "r²SCAN", "program": "dft", "energy_above_hull_meV_per_atom": 96, "magnetic_order": "none"}, "notes_on_the_results": {"notes": ["By Löwdin's projections, N's p orbital along the axis of Vzz holds 1.57 electrons, and the two across it 1.40 each on average. These counts move charge from anions to cations, so they compare only between sites with like neighbours, and to about 0.03 electron. In our tests an imbalance of under 0.2 electron followed the gradient poorly."]}, "run_times": {"this_property": ["r²SCAN single point with electric field gradients (11 atoms, 245 k-points): 9 s on 4 vCPUs (AMD EPYC).", "r²SCAN single point (11 atoms, 245 k-points): 8 s on 4 vCPUs (AMD EPYC).", "Together these used 68 vCPU-seconds."]}}